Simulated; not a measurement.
{"formula": "InAlP2", "space_group": "P-4m2", "property": "a dopant's or impurity's charge states, levels and formation energy", "of": {"defect": "Fe on In's site"}, "series": ["Guests on In's site in InAlP2 (P-4m2)", "Fe on In's site in different crystals"], "results": {"r²SCAN": {"method": {"name": "r²SCAN supercell at one k-point, searched from several starting structures in PBEsol, corrected for its size, and set against HSE06's band edges, with the energies of the states that are stable or nearly so from a larger supercell of 96 atoms", "program": "VASP 6.6.1 for the supercells and the alignment of the band edges, and our DFT code for the host's permittivities, gap in HSE06 and competing phases, with our own scripts for the search, the relaxations and the size correction", "known_error": "As it's run here, against 45 measured levels of 3d metals on a site (19 in Si or Ge), this method was 0.21 eV off on average, or 17% of the gap (101% at worst), and mostly too high, where guessing mid-gap is 24% off. Any that it didn't find in the gap (8) count as at its edge. That missed our pass mark, since it often mistook the change from one guest to another. As it's run here, 30 levels of 3d metals were 0.19 eV from measured ones on average, or 22% of their mean depth, and mostly too high. Any that it didn't find in the gap (1) count as at its edge. The tests of the method as it's run here weren't blind: the calculation, and our rules for which values count, were refined after results on those cases had been seen, though nothing was fitted to them. With earlier builds and no larger supercell, a blind test passed our mark on 28 levels of Ti to Cu, nearly all in tetrahedral semiconductors, whose depths were 0.18 eV from measured ones on average (21% of the mean depth), though both in gaps of over 3.5 eV were 0.8 eV too high. Formation energies were checked only for 8 interstitial 3d metals in Si, and were 0.43 eV (16%) from measured ones on average, and mostly too low.", "formation_energies": "They are VASP's, all lowered by 0.05 eV, which is our DFT code's difference from it on single points at a charge of −1, each with its own elements. That is because VASP's PAW files here are lighter."}, "values": {"host_band_gap_in_HSE06_eV": 2.27, "stable_charges": [0, -1], "transition_levels": [{"charges": "0/-1", "above_valence_band_eV": 1.12, "below_conduction_band_eV": 1.14}], "formation_energy_with_fermi_level_at_valence_band_top_eV": {"+1": 1.53, "0": 1.45, "-1": 2.57, "-2": 4.87}, "formation_energy_with_fermi_level_in_mid_gap_eV": 1.44, "growth_for_these_energies": {"favours_the_defect": "most", "chemical_potentials_from_elements_at_0_K_eV": {"Fe": -0.14, "In": 0.0}, "in_equilibrium_with": ["the phases into which the crystal would decompose, in its place", "solid InP from the Materials Project", "solid FeP from the Materials Project"]}, "unpaired_electrons": {"0": 5, "-1": 4}}, "bader_charges": {"method": "Bader's partition of r²SCAN's density in our DFT code, on VASP's structures and spins, in units of e. They are usually much smaller than formal charges.", "by_the_cell's_charge": {"0": {"guest": 0.96, "atom_that_it_replaces": 0.97, "nearest_neighbours": [{"element": "P", "count": 4, "mean_charge": -1.58, "in_the_perfect_crystal": -1.58}]}, "−1": {"guest": 0.82, "atom_that_it_replaces": 0.97, "nearest_neighbours": [{"element": "P", "count": 4, "mean_charge": -1.65, "in_the_perfect_crystal": -1.58}]}}}, "second_code": {"method": "Our DFT code repeated the stable states in r²SCAN as single points on VASP's structures and spins, with its own PAW files and its own energies of the elements. It then searched each for a lower electronic state, with the spin free and the atoms held. The structures, the band edges, any change in a larger supercell and any hydrogen-like estimate are taken from the first calculation, so those aren't checked.", "levels_above_valence_band": {"(0/−1)": {"VASP_eV": 1.12, "dft_eV": 1.1, "difference_as_percent_of_the_gap": -0.9}}, "formation_energy_from_the_elements_in_mid_gap": {"VASP_eV": 1.34, "dft_eV": 1.3, "difference_as_percent": -3.5}, "search_by_charge": {"0": "It found no state more than 0.05 eV lower.", "−1": "It found no state more than 0.05 eV lower."}}}, "HSE06": {"method": {"name": "HSE06 supercell at one k-point, with the atoms relaxed from where r²SCAN left them after a search in PBEsol, and corrected for its size, with r²SCAN's changes of energy in a larger supercell of 96 atoms", "program": "Our DFT code, after the semilocal runs in VASP 6.6.1, with our own scripts for the search, the relaxations and the size correction", "known_error": "As it's run here, against 45 measured levels of 3d metals on a site (19 in Si or Ge), this method was 0.18 eV off on average, or 16% of the gap (101% at worst), where guessing mid-gap is 24% off. Any that it didn't find in the gap (7) count as at its edge. That missed our pass mark, since it often mistook the change from one guest to another. As it's run here, 30 levels of 3d metals were 0.18 eV from measured ones on average, or 21% of their mean depth. Any that it didn't find in the gap (5) count as at its edge. The tests of the method as it's run here weren't blind: the calculation, and our rules for which values count, were refined after results on those cases had been seen, though nothing was fitted to them."}, "values": {"host_band_gap_eV": 2.27, "stable_charges": [0, -1], "transition_levels": [{"charges": "0/-1", "above_valence_band_eV": 0.74, "below_conduction_band_eV": 1.53}], "capture_of_a_carrier": {"charge_before": 0, "captures": "electron", "zero_phonon_line_eV": 1.53, "relaxation_energy_eV": 0.16, "mean_phonon_energy_meV": 41, "huang_rhys_factor": 3.7, "classical_barrier_to_nonradiative_capture_eV": 3.04, "emission_peak_if_radiative_eV": 1.37, "emission_width_at_300_K_eV": 0.23}}}, "DD-RSH-CAM": {"method": {"name": "DD-RSH-CAM supercell at one k-point, with the atoms relaxed from where r²SCAN left them after a search in PBEsol, and corrected for its size, with r²SCAN's changes of energy in a larger supercell of 96 atoms", "program": "Our DFT code, after the semilocal runs in VASP 6.6.1, with our own scripts for the search, the relaxations and the size correction", "known_error": "As it's run here, against 42 measured levels of 3d metals on a site (19 in Si or Ge), this method was 0.23 eV off on average, or 19% of the gap (89% at worst), where guessing mid-gap is 24% off. Any that it didn't find in the gap (7) count as at its edge. That missed our pass mark, since it often mistook the change from one guest to another. It gave no value for 3 more. As it's run here, 27 levels of 3d metals were 0.44 eV from measured ones on average, or 51% of their mean depth. We count that as a miss. Any that it didn't find in the gap (7) count as at its edge. It gave no value for 3 more, which may be the harder ones. The tests of the method as it's run here weren't blind: the calculation, and our rules for which values count, were refined after results on those cases had been seen, though nothing was fitted to them."}, "values": {"host_band_gap_eV": 2.38, "stable_charges": [0, -1], "transition_levels": [{"charges": "0/-1", "above_valence_band_eV": 0.85, "below_conduction_band_eV": 1.53}], "capture_of_a_carrier": {"charge_before": 0, "captures": "electron", "zero_phonon_line_eV": 1.53, "relaxation_energy_eV": 0.19, "mean_phonon_energy_meV": 42, "huang_rhys_factor": 4.4, "classical_barrier_to_nonradiative_capture_eV": 2.43, "emission_peak_if_radiative_eV": 1.34, "emission_width_at_300_K_eV": 0.25}}}}, "formation_energy_from_the_elements_in_mid_gap": {"about": "The guest comes from its element at 0 K, and any atom that it replaces returns to its own, so no compound limits their chemical potentials. The Fermi level is in the middle of HSE06's gap, and each method has its own lowest charge there. The elements have r²SCAN's structures and magnetic orders in each method, but for weak moments and moves worth under 0.05 eV, and any change that r²SCAN found in a larger supercell is added in each. Unless it's noted otherwise, the r²SCAN and rev-vdW-DF2 values are VASP's, shifted by our DFT code's difference from it on single points in r²SCAN. The HSE06 value comes from the same code and supercells as its levels, with no dispersion forces. The rev-vdW-DF2 value comes from single points in VASP on r²SCAN's structures and spins, at each charge within 0.5 eV of the lowest in r²SCAN. HSE06's and rev-vdW-DF2's formation energies haven't been checked against measurements. HSE06's value rests on elemental Fe, and a hybrid is poorly suited to a magnetic metal.", "r²SCAN": {"program": "VASP, shifted towards our DFT code", "charge": -1, "energy_eV": 1.3}, "HSE06": {"program": "our DFT code", "charge": -1, "energy_eV": 0.52, "by_charge_with_fermi_level_at_valence_band_top_eV": {"0": 0.92, "−1": 1.66}}, "rev-vdW-DF2": {"program": "VASP, shifted towards our DFT code", "charge": -1, "energy_eV": 1.25}, "agreement": {"on_the_sign": "they agree", "spread_eV": 0.78, "spread_as_percent_of_the_mean_size": 76}}, "explaining_quantities": {"about": "These are for the first supercell, and the charges that came out stable, except those whose energy is only an estimate. Each functional relaxes from the last one's structure, and stops once it's predicted to gain under 8 meV more (16 in r²SCAN, after its first step), so distances may be a few hundredths of an Å off its own minimum, or still the last one's. One k-point can split bonds that should be equal, by as much as 6% for a soft centre in a narrow gap, and so a splitting of that size doesn't show a real distortion. A guest's move off its site may be false too. Orbitals are Kohn–Sham ones at the supercell's one k-point, which misses the band edges, and count from that functional's own valence-band top with no correction for the cell's charge, so they aren't transition levels. The nearest atoms needn't all be bonded.", "host_band_edges_on_r²SCAN's_structure_with_the_mean_potentials_aligned": {"r²SCAN": {"valence_band_top_eV": 0.0, "conduction_band_bottom_eV": 1.92}, "HSE06": {"valence_band_top_eV": -0.27, "conduction_band_bottom_eV": 2.0}}, "host_static_permittivity_in_r²SCAN_principal_values": [10.9, 10.9, 11.0], "r²SCAN": {"moments_and_shares": "within VASP's atomic spheres", "nearest_atoms_of_the_replaced_atom_Å": {"P": [2.54, 2.54, 2.54, 2.54]}, "by_charge": {"0": {"nearest_atoms_Å": {"P": [2.37, 2.37, 2.37, 2.37]}, "guest_off_its_site_Å": 0.01, "largest_move_of_a_host_atom_Å": 0.18, "the_cell's_moment_μB": 5, "moment_on_the_guest_μB": 3.62, "highest_filled_orbital": {"eV": -0.14, "percent_on_the_guest": 19}, "lowest_empty_orbital": {"eV": 0.92, "percent_on_the_guest": 93}}, "-1": {"nearest_atoms_Å": {"P": [2.37, 2.36, 2.37, 2.37]}, "guest_off_its_site_Å": 0.01, "largest_move_of_a_host_atom_Å": 0.18, "the_cell's_moment_μB": 4, "moment_on_the_guest_μB": 3.26, "highest_filled_orbital": {"eV": 0.82, "percent_on_the_guest": 91}, "lowest_empty_orbital": {"eV": 1.61, "percent_on_the_guest": 90}}}}, "HSE06": {"moments_and_shares": "Hirshfeld's and Voronoi's, in our DFT code", "nearest_atoms_of_the_replaced_atom_Å": {"P": [2.54, 2.54, 2.54, 2.54]}, "by_charge": {"0": {"nearest_atoms_Å": {"P": [2.39, 2.39, 2.39, 2.39]}, "guest_off_its_site_Å": 0.0, "largest_move_of_a_host_atom_Å": 0.15, "the_cell's_moment_μB": 5, "moment_on_the_guest_μB": 3.9, "highest_filled_orbital": {"eV": -0.31, "percent_on_the_guest": 6}, "lowest_empty_orbital": {"eV": 1.67, "percent_on_the_guest": 58}}, "-1": {"nearest_atoms_Å": {"P": [2.42, 2.43, 2.43, 2.43]}, "guest_off_its_site_Å": 0.01, "largest_move_of_a_host_atom_Å": 0.12, "the_cell's_moment_μB": 4, "moment_on_the_guest_μB": 3.54, "highest_filled_orbital": {"eV": -0.01, "percent_on_the_guest": 11}, "lowest_empty_orbital": {"eV": 2.56, "percent_on_the_guest": 7}}}}, "DD-RSH-CAM": {"moments_and_shares": "Hirshfeld's and Voronoi's, in our DFT code", "nearest_atoms_of_the_replaced_atom_Å": {"P": [2.54, 2.54, 2.54, 2.54]}, "by_charge": {"0": {"nearest_atoms_Å": {"P": [2.42, 2.42, 2.42, 2.42]}, "guest_off_its_site_Å": 0.0, "largest_move_of_a_host_atom_Å": 0.13, "the_cell's_moment_μB": 5, "moment_on_the_guest_μB": 4.28, "highest_filled_orbital": {"eV": -0.37, "percent_on_the_guest": 2}, "lowest_empty_orbital": {"eV": 2.27, "percent_on_the_guest": 46}}, "-1": {"nearest_atoms_Å": {"P": [2.46, 2.46, 2.46, 2.47]}, "guest_off_its_site_Å": 0.01, "largest_move_of_a_host_atom_Å": 0.09, "the_cell's_moment_μB": 4, "moment_on_the_guest_μB": 3.75, "highest_filled_orbital": {"eV": -0.1, "percent_on_the_guest": 8}, "lowest_empty_orbital": {"eV": 2.71, "percent_on_the_guest": 3}}}}}, "structure": {"host": {"relaxed_in": "r²SCAN", "relaxed_by": "our DFT code", "cell": {"a": 4.016, "c": 5.694}, "sites": [["In", "1a", 0, 0, 0], ["Al", "1c", 0.5, 0.5, 0.5], ["P", "2g", 0, 0.5, 0.2724]], "starting_structure": "a calculated one, made by putting other elements into a structure from the Materials Project or the Crystallography Open Database and relaxing it with the learned potential PET-OMat"}, "defect_in_r²SCAN": {"supercell_vectors_Å": [[-4.016, -8.033, -5.694], [4.016, -8.033, 5.694], [-8.033, 4.016, 5.694]], "the_16_nearest_atoms_from_the_guest_by_charge_Å": {"0": [["P", -1.86, 0.0, -1.46], ["P", 1.86, 0.0, -1.46], ["P", 0.0, -1.88, 1.44], ["P", -0.01, 1.88, 1.45], ["In", -3.97, 0.01, 0.01], ["Al", 1.99, 1.98, 2.81], ["Al", -1.99, -1.99, 2.81], ["In", 3.98, -0.01, -0.02], ["Al", 1.99, -1.99, 2.81], ["Al", -1.97, 2.0, -2.82], ["Al", -2.0, 1.99, 2.82], ["Al", 1.98, -1.99, -2.82], ["Al", -1.98, -2.0, -2.82], ["Al", 1.99, 1.99, -2.82], ["In", 0.02, 4.0, -0.01], ["In", -0.01, -4.0, -0.01]], "-1": [["P", 0.01, 1.87, 1.45], ["P", -0.02, -1.87, 1.45], ["P", -1.86, -0.01, -1.46], ["P", 1.86, 0.01, -1.47], ["In", -3.95, 0.01, -0.02], ["Al", 1.96, -2.0, 2.8], ["Al", -1.97, 1.99, 2.8], ["In", 3.96, -0.01, -0.05], ["Al", -1.99, 1.97, -2.81], ["In", 0.0, -3.97, 0.02], ["Al", 1.99, -1.96, -2.82], ["In", 0.01, 3.97, 0.01], ["Al", 1.97, 2.0, 2.81], ["Al", -1.98, -2.0, 2.81], ["Al", -1.99, -1.97, -2.82], ["Al", 1.99, 1.97, -2.82]]}}}, "notes": {"on all the methods": ["Charges from +3 to −3 were calculated, in a supercell of 48 atoms whose images lie 10.6 Å apart. There, at one mean-value k-point, away from Γ, VASP relaxed 52 defect structures with PBEsol, and then, with r²SCAN, the best at each charge that the defect held. A relaxation stops, often at its first step in the second functional, once it is predicted to gain under 4 meV more in the first or 8 meV in the second (16 after its first step), and that gain is counted. One that runs out of steps may have up to 50 meV left. The size correction (after Kumagai and Oba) uses a static permittivity of 10.9 to 11.0 by axis. Of the structures in PBEsol, 16 began from random distortions, at charges of +1, 0, −1 and −2. Where PBEsol left other forms near the best there, the lowest few were relaxed in r²SCAN too. That stage found no clearly lower state that is counted.", "Only the nearest neighbours are listed, so longer bonds may be left out.", "Every value leaves out spin–orbit coupling, which in r²SCAN narrows the host's gap by 0.05 eV (3%).", "The host was relaxed with its symmetry kept. On a coarser k-mesh that both codes took, VASP's gap with the supercell's PAW files differs from our DFT code's in HSE06 by +0.003 eV (+0.1%), and in DD-RSH-CAM by +0.011 eV (+0.5%).", "DD-RSH-CAM's share of exact exchange comes from the electronic permittivity in r²SCAN, and wasn't made self-consistent. Fitted to the screening in the random-phase approximation on r²SCAN's bands, its inverse range is 1.22 Å⁻¹.", "The search can still miss a lower structure. In 91 settled defects of a random sample, twelve further random starting structures at each charge that they held lowered the least energy at some Fermi level by over 0.1 eV in 11, in r²SCAN's first supercell. The median of those falls was 0.4 eV (17% of the gap), and the largest 1.9 eV. Counting unstable charges too, 27 of 424 states fell by over 0.1 eV. This record's values include no such further random structures.", "To scale any error here, 0.1 eV is 4.4% of this crystal's gap in HSE06. The tests and other runs of ours that the methods' notes cite mostly used earlier builds of the programs."], "on r²SCAN": ["Aligned by the mean electrostatic potential, HSE06's valence-band top lies 0.27 eV below r²SCAN's, and its conduction-band bottom 0.08 eV above r²SCAN's, whose gap is 1.92 eV with the supercell's settings. Unless it is said below, a deep level stays put while those edges move, so its depth changes by that edge's shift.", "With r²SCAN, VASP also relaxed the states that are stable or nearly so in a larger supercell, of 96 atoms whose images lie 13.9 Å apart, and corrected them likewise. That changed their energies by −0.17 eV at +1, +0.01 eV at 0, −0.03 eV at −1 and −0.01 eV at −2. The results include those changes, while the structures and the relaxation that follows a capture are the first cell's. Any other charge takes the change of the nearest one that was repeated. Counting from the valence-band top, the first cell alone gave (0/−1) at 1.16 eV.", "No positive state was found to be stable in the gap (though the crossing (+1/0) lies only 0.08 eV inside the valence band).", "At a charge of −1, with four unpaired electrons and 94% of the atoms' spin on one Fe, it has 4 P at 2.37 Å, where In had 4 P at 2.54 Å. At a charge of 0, with five unpaired electrons and 87% of the atoms' spin on one Fe, it has 4 P at 2.37 Å, where In had 4 P at 2.54 Å.", "These energies put the crystal 14 meV per atom above its competing phases of other formulas, which is within the functional's error, so it is taken as level with them, which narrows the chemical potentials' range or fixes them.", "The atoms then move, by 1.0 amu^½ Å in mass-weighted distance, and give 0.15 eV to phonons, so the emission peaks at 0.99 eV. Of that relaxation, 0.06 eV is the correction for the cell's size, mostly for the ions' polarisation beyond it. The motion and its forces are only those within the cell. By the forces that set off that motion, the phonons' mean energy is 38 meV, and so the Huang–Rhys factor is 4.1. That makes the band 0.18 eV wide at half its height in the cold, and 0.23 eV at 300 K. The two states' parabolas cross 1.6 eV up, which is the classical barrier to capture without light. Any error in HSE06's gap passes into these energies. Stiff modes rule the phonons' mean energy, so the Huang–Rhys factor is a lower bound. This isn't the light of a transition within Fe's own d or f shells, which wasn't calculated. In our tests of an earlier version of this method in GaN, emission peaks were 0.15 to 0.9 eV too low, or 4 to 26% of its gap.", "Where Fe has a partly filled d or f shell, its levels are less sure, since r²SCAN misplaces such a shell.", "These numbers aren't settled, and are only for information. With the Fermi level at the valence-band top, the formation energy came out at 2.11 eV at a charge of +2.", "At a charge of +1, where it isn't stable, the last carriers may be the band's own, which only so small a cell holds near the defect.", "The chemical potentials rest on energies at 0 K in r²SCAN, by our DFT code, of the elements, the host and any competing phases, each relaxed within its symmetry and searched for lower magnetic states in small cells. Those phases were picked from lists of known and predicted crystals by earlier calculations and learned potentials' estimates, so one may have been missed. Unmeasured cells that seem to be only the host with a little of the guest weren't counted.", "The formation energy depends only on the difference between the two chemical potentials, and other pairs may give the same."], "on HSE06": ["Our DFT code then relaxed the perfect cell and eight of the defect's structures in HSE06, on the same lattice. The perfect cell's atoms hardly moved. The valence-band top and the gap of 2.27 eV are HSE06's by our DFT code for the crystal's own cell, whose atoms were relaxed likewise, but on a k-mesh and with its symmetry kept. That hardly changed the gap.", "At each structure's end our DFT code searched for a lower electronic state, with the net spin free. The atoms were held in that search, so it can miss a state that is lower only once they have moved. For the states that count it found none more than 0.03 eV lower.", "With r²SCAN, VASP also relaxed the states that are stable or nearly so in a larger supercell, of 96 atoms whose images lie 13.9 Å apart, and corrected them likewise. That changed their energies by −0.17 eV at +1, +0.01 eV at 0, −0.03 eV at −1 and −0.01 eV at −2. HSE06 wasn't run in that cell, and its energies at those charges are given the same changes. Any other charge takes the change of the nearest one that was repeated.", "As the Fermi level rises through the gap, the defect's charge goes from 0 to −1. (0/−1) lies 0.74 eV above the valence-band top and 1.53 eV below the conduction-band bottom. No positive state was found to be stable in the gap (though the crossing (+1/0) lies only 0.06 eV inside the valence band).", "Counting from the valence-band top, the study from r²SCAN's energies, in the same gap, has (0/−1) at 1.12 eV.", "At a charge of −1, with four unpaired electrons and 88% of the atoms' spin on one Fe, it has 4 P at 2.43 Å, where In had 4 P at 2.54 Å. At a charge of 0, with five unpaired electrons and 78% of the atoms' spin on one Fe, it has 4 P at 2.39 Å, where In had 4 P at 2.54 Å.", "The defect's own relaxation in HSE06 gained 0.05 eV at +2, 0.02 eV at +1, 0.02 eV at 0, 0.07 eV at −1 and 0.02 eV at −2.", "At a charge of 0 the defect can capture an electron from the conduction-band bottom, which frees 1.53 eV. The atoms then move, by 1.1 amu^½ Å in mass-weighted distance, and give 0.16 eV to phonons, so the emission peaks at 1.37 eV. Of that relaxation, 0.06 eV is the correction for the cell's size, mostly for the ions' polarisation beyond it. The motion and its forces are only those within the cell. By the forces that set off that motion, the phonons' mean energy is 41 meV, and so the Huang–Rhys factor is 3.7. That makes the band 0.19 eV wide at half its height in the cold, and 0.23 eV at 300 K. The two states' parabolas cross 3.0 eV up, which is the classical barrier to capture without light. Any error in HSE06's gap passes into these energies. Stiff modes rule the phonons' mean energy, so the Huang–Rhys factor is a lower bound. This isn't the light of a transition within Fe's own d or f shells, which wasn't calculated. This hybrid's light, as it's calculated here, wasn't checked against measurement.", "Where Fe has a partly filled d or f shell, its levels are less sure, since its starting structures and spins come from semilocal functionals, and a hybrid too can misplace such a shell."], "on DD-RSH-CAM": ["Our DFT code then relaxed the perfect cell and eight of the defect's structures in DD-RSH-CAM, on the same lattice. The perfect cell's atoms moved by up to 0.01 Å, which gained 0.00 eV, and the defect's structures were given the same moves beforehand. The valence-band top and the gap of 2.38 eV are DD-RSH-CAM's by our DFT code for the crystal's own cell, whose atoms were relaxed likewise, but on a k-mesh and with its symmetry kept. That hardly changed the gap. DD-RSH-CAM's share of exact exchange falls from 100% at short range to 12% at long range, which is the inverse of the crystal's electronic permittivity, and is half way between at 0.4 Å.", "At each structure's end our DFT code searched for a lower electronic state, with the net spin free. The atoms were held in that search, so it can miss a state that is lower only once they have moved. For the states that count it found none more than 0.03 eV lower.", "With r²SCAN, VASP also relaxed the states that are stable or nearly so in a larger supercell, of 96 atoms whose images lie 13.9 Å apart, and corrected them likewise. That changed their energies by −0.17 eV at +1, +0.01 eV at 0, −0.03 eV at −1 and −0.01 eV at −2. DD-RSH-CAM wasn't run in that cell, and its energies at those charges are given the same changes. Any other charge takes the change of the nearest one that was repeated.", "As the Fermi level rises through the gap, the defect's charge goes from 0 to −1. (0/−1) lies 0.85 eV above the valence-band top and 1.53 eV below the conduction-band bottom. No positive state was found to be stable in the gap (though the crossing (+1/0) lies only 0.04 eV inside the valence band).", "Counting from the valence-band top, the study from r²SCAN's energies, in HSE06's gap of 2.3 eV, has (0/−1) at 1.12 eV.", "At a charge of −1, with four unpaired electrons and 94% of the atoms' spin on one Fe, it has 4 P at 2.46 Å, where In had 4 P at 2.54 Å. At a charge of 0, with five unpaired electrons and 86% of the atoms' spin on one Fe, it has 4 P at 2.42 Å, where In had 4 P at 2.54 Å.", "In DD-RSH-CAM some of the charge is in a band at a charge of +2 and −2, so those are left out.", "The defect's own relaxation in DD-RSH-CAM gained 0.09 eV at +1, 0.05 eV at 0 and 0.17 eV at −1.", "At a charge of 0 the defect can capture an electron from the conduction-band bottom, which frees 1.53 eV. The atoms then move, by 1.2 amu^½ Å in mass-weighted distance, and give 0.19 eV to phonons, so the emission peaks at 1.34 eV. Of that relaxation, 0.06 eV is the correction for the cell's size, mostly for the ions' polarisation beyond it. The motion and its forces are only those within the cell. By the forces that set off that motion, the phonons' mean energy is 42 meV, and so the Huang–Rhys factor is 4.4. That makes the band 0.21 eV wide at half its height in the cold, and 0.25 eV at 300 K. The two states' parabolas cross 2.4 eV up, which is the classical barrier to capture without light. Any error in DD-RSH-CAM's gap passes into these energies. Stiff modes rule the phonons' mean energy, so the Huang–Rhys factor is a lower bound. This isn't the light of a transition within Fe's own d or f shells, which wasn't calculated. This hybrid's light, as it's calculated here, wasn't checked against measurement.", "Where Fe has a partly filled d or f shell, its levels are less sure, since its starting structures and spins come from semilocal functionals, and a hybrid too can misplace such a shell."]}, "run_times": ["HSE06 single point, with a search for lower states, in our DFT code, 2 runs (48 atoms): 112 to 237 s each on 8 vCPUs (AMD EPYC).", "HSE06 relaxation, with a search for lower states, in our DFT code, 9 runs (48 atoms): 157 to 2,641 s each on 8 vCPUs (AMD EPYC, Intel Xeon).", "HSE06 band edges of the host in our DFT code, 2 runs (4 atoms): 9 to 10 s each on 16 vCPUs (Intel Xeon).", "HSE06 relaxation of the host's own cell in our DFT code (4 atoms): 10 s on 8 vCPUs (Intel Xeon).", "DD-RSH-CAM single point, with a search for lower states, in our DFT code, 2 runs (48 atoms): 168 to 540 s each on 8 vCPUs (AMD EPYC).", "DD-RSH-CAM relaxation, with a search for lower states, in our DFT code, 9 runs (48 atoms): 78 to 5,552 s each on 8 vCPUs (AMD EPYC, Intel Xeon).", "DD-RSH-CAM band edges of the host in our DFT code, 2 runs (4 atoms): 7 to 12 s each on 16 vCPUs (AMD EPYC, Intel Xeon).", "DD-RSH-CAM relaxation of the host's own cell in our DFT code (4 atoms): 28 s on 8 vCPUs (Intel Xeon).", "HSE06 single point of a reference in our DFT code, 2 runs (1 atoms): 20 to 43 s each on 8 vCPUs (AMD EPYC).", "r²SCAN single point, with a search for lower states, in our DFT code, 3 runs (48 atoms): 45 to 62 s each on 8 vCPUs (AMD EPYC, Intel Xeon).", "r²SCAN single point of a reference in our DFT code, 2 runs (1 atoms): 4 to 5 s each on 8 vCPUs (AMD EPYC)."]}